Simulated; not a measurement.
{"formula": "BiMn2O5", "space_group": "Pbam", "property": "relaxed structure and ground state", "method": {"name": "PBE+U (U = 3.9 eV on Mn)", "program": "dft", "in_general": "The crystal is relaxed with density functional theory in a plane-wave PAW code, using PBE+U, with spin. That is PBE, a GGA functional, with Dudarev's U of 2.4 eV on V, 2.8 eV on Cr, 3.9 eV on Mn, 3.5 eV on Fe, 3.32 eV on Co, 6.2 eV on Ni, 4.38 eV on Mo and 6.2 eV on W. DFT starts from a learned potential's guess (PET-MAD or PET-OMat) where that lies near the starting structure, and from the starting structure too where the guess goes far. A few collinear magnetic orders are tried wherever a moment survives, and the relaxation keeps the starting symmetry unless such an order, or an order of the orbitals, lowers it. All this is at 0 K, for perfectly ordered crystals, without zero-point energy, spin–orbit coupling or long-range dispersion forces. Each U acts on the metal's d orbitals, made orthogonal to its neighbours' orbitals. The values are those that Wang et al. use (2021, Sci. Rep. 11, 15496), but we refitted V's, Cr's and Fe's to measured enthalpies, since theirs act on other orbitals and are too strong on these. With a U the d electrons can settle in several states, so the DFT code searches for the lowest within the cell. Where its orbitals have less symmetry than the crystal, the atoms are free to follow.", "caveats": ["Spin–orbit coupling, which is left out, may narrow or close this gap. In our tests on 266 insulators with bismuth, pooled over methods from PBE and r²SCAN to hybrids and G₀W₀, it took 0.45 eV off the gap in the median, and up to 1.7.", "The reference energies of O₂, F₂, Cl₂ and each metal with a U, and most values of U, were fitted to measured formation enthalpies, which may have included this crystal's."]}, "caution": "Some of these results are doubtful; see the notes after them.", "structure": {"cell": {"a": 7.692, "b": 8.638, "c": 5.868}, "sites": [["Bi", "4g", 0.1581, 0.3359, 0], ["Mn", "4e", 0, 0, 0.2588], ["Mn", "4h", 0.0938, 0.6512, 0.5], ["O", "4f", 0, 0.5, 0.285], ["O", "4g", 0.1533, 0.0574, 0], ["O", "4h", 0.1431, 0.0739, 0.5], ["O", "8i", 0.1138, 0.7996, 0.251]], "relaxed_in": "PBE+U (U = 3.9 eV on Mn)", "starting_structure": "a measured one from the Crystallography Open Database", "before_relaxation": {"space_group": "Pbam", "cell": {"a": 7.54, "b": 8.534, "c": 5.766}, "sites": [["Bi", "4g", 0.1597, 0.3357, 0], ["Mn", "4e", 0, 0, 0.262], ["Mn", "4h", 0.093, 0.646, 0.5], ["O", "4f", 0, 0.5, 0.281], ["O", "4g", 0.147, 0.075, 0], ["O", "4h", 0.147, 0.082, 0.5], ["O", "8i", 0.114, 0.824, 0.25]]}}, "values": {"volume_Å3_per_atom": 12.18, "density_g_per_cm3": 6.8, "formation_energy_eV_per_atom": -1.785, "band_gap_eV": 0.32, "least_direct_gap_eV": 0.56, "magnetic_order": "ferromagnetic", "net_spin_moment_μB_per_formula_unit": 7.0, "largest_atomic_spin_moment_μB": 3.4}, "measured": ["Measured at an unlisted temperature: a = 7.540 Å, b = 8.534 Å and c = 5.766 Å (Niizeki and Wachi, Zeitschrift für Kristallographie 127, 173, 1968; COD 9008146). The relaxed volume is 5.1% larger. In the measured cell, the relaxed fractional coordinates put every atom within 0.21 Å of its measured place. One Mn atom's nearest neighbours in the measured crystal include O at 1.73 Å, and in the relaxed one those two lie 1.94 Å apart."], "notes_on_the_results": {"notes": ["Relaxed BiMn₂O₅: space group Pbam, 32 atoms in the primitive cell, 12.18 Å³ per atom, 6.80 g/cm³", "Neighbours: Bi has 8 O (6 at 2.31 to 2.51 and 2 at 2.81 Å). Mn1 has 6 O (2 at 1.90, 2 at 1.94 and 2 at 1.99 Å) [MnO₆ octahedron, angles 80 to 98°]. Mn2 has 5 O (4 at 1.95 and 1 at 2.13 Å) [MnO₅ square pyramid]. O1 and O2 have 2 Mn at 1.95 to 1.99 Å (100° apart) and 2 Bi at 2.40 to 2.51 Å. O3 has 3 Mn (2 at 1.90 and 1 at 2.13 Å). O4 has 2 Mn at 1.94 and 1.95 Å (122° apart) and 2 Bi at 2.31 and 2.81 Å. The shortest Mn–Mn distance is 2.83 Å, Bi–Mn 3.35 Å and Bi–Bi 3.74 Å.", "DFT ends in this structure both from the starting structure and from a learned potential's guess.", "Formation energy: −1.785 eV per atom, from rhombohedral Bi (space group R-3m), Mn's fitted energy and O₂'s fitted energy.", "Magnetism: ferromagnetic, with a net moment of 7.00 μB per formula unit (μ₀M = 0.837 T). The moments within atomic spheres, whose radii are about 0.4 of each atom's shortest bond and so grow with it, are Mn1 2.84, Mn2 3.40, O1 −0.08, O2 −0.07, O3 −0.06, O4 −0.07 μB.", "This is the lowest state found from 18 collinear starts. On the structure relaxed from parallel spins, rougher runs with fewer k-points give the states these energies in meV per Mn, by the share of pairs that are opposed: parallel, 0; none of Mn1–Mn1 at 2.83 Å, all at 3.04 Å, none of Mn1–Mn2 at 3.41 Å, none at 3.67 Å and none of Mn1–Mn1 at 5.78 Å, +9.3; none of Mn1–Mn1 at 2.83 Å, none at 3.04 Å, all of Mn1–Mn2 at 3.41 Å, none at 3.67 Å and all of Mn1–Mn1 at 5.78 Å, +21; all of Mn1–Mn1 at 2.83 Å, none at 3.04 Å, half of Mn1–Mn2 at 3.41 Å, half at 3.67 Å and all of Mn1–Mn1 at 5.78 Å, +25. With each relaxed and with the full k-points, the best other state lies 9.1 meV per Mn higher. The gap depends on that small lead: on the k-points of the final runs in PBE+U, the opposed order at +9.1 meV per Mn has a gap about 0.8 eV wider than this one's. The list leaves out further states, from +23 up.", "Occupations of the d shells' natural orbitals, out of 1 for each spin, with U = 3.9 eV on Mn: Mn1, majority 1.00, 0.99 × 2, 0.58, 0.57 and minority 0.29, 0.28, 0.11 × 2, 0.08; Mn2, majority 1.00, 0.99 × 2, 0.97, 0.54 and minority 0.25, 0.11, 0.08, 0.06 × 2.", "These electrons may settle in several states, and this is the lowest that a search found in this cell.", "Band gap (PBE+U): 0.32 eV, indirect, from Γ to the zone-boundary point k = (0, 0, 0.5). Both edges belong to the majority spin. The least direct gap within one spin is 0.56 eV, at Γ. Spin–orbit coupling, which is left out, may narrow or close this gap. In our tests on 266 insulators with bismuth, pooled over methods from PBE and r²SCAN to hybrids and G₀W₀, it took 0.45 eV off the gap in the median, and up to 1.7. Here k is in the reciprocal axes of the conventional cell."]}, "run_times": {"this_calculation": ["The learned potential PET-OMat, first guess at the structure, which DFT may not use (32 atoms): 13 s on 4 vCPUs (AMD EPYC).", "PBE+U single point, 19 runs (32 atoms, spin-polarised): from 17 s (16 k-points, light settings) to 44 s (24 k-points) on 4 vCPUs (AMD EPYC), summing to 8.2 min.", "PBE+U single point, 21 runs (spin-polarised): from 9 s (32 atoms, 36 k-points, light settings) to 66 s (32 atoms, 128 k-points) on 16 vCPUs, summing to 9.1 min.", "PBE+U search for the lowest filling of the orbitals, 3 runs (32 atoms, 8 k-points, spin-polarised, light settings): 18 to 26 s each on 4 vCPUs (AMD EPYC), summing to 70 s.", "PBE+U relaxation, 4 runs (spin-polarised): from 30 s (32 atoms, 24 k-points, 7 steps) to 69 s (64 atoms, 64 k-points, 5 steps) on 16 vCPUs, summing to 2.8 min.", "PBE+U single point with band energies, 2 runs (32 atoms, 128 k-points, spin-polarised): 57 s (bands at 8 k-points) and 84 s (bands at 94 k-points) on 16 vCPUs.", "Together these used 4.4 vCPU-hours."]}}